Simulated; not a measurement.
{"formula": "CuAu14In", "space_group": "Amm2", "property": "electric field gradients and quadrupole couplings", "method": {"name": "r²SCAN", "program": "dft", "known_error": "These runs use's own PAW data, which differ from the ground state's."}, "notes": ["The gradients are for atoms at rest. Vzz is the tensor's principal value of largest size. A coupling is the size of eQVzz/h, for the isotope's tabulated quadrupole moment Q (Stone, IAEA, INDC(NDS)-0833, 2021). A site's number counts its element's sites in the structure's order.", "Spin–orbit coupling is left out, which can move the gradients at and beside Au and In. In our tests it moved some heavy elements' by next to nothing, and Bi's in Bi₂Se₃ by over half."], "caution": "Some of these results are doubtful; see the notes after them.", "structure": {"cell": {"a": 9.507, "b": 5.87, "c": 9.991}, "sites": [["Cu", "2a", 0, 0, 0], ["Au", "2b", 0.5, 0, 0.1587], ["Au", "2b", 0.5, 0, 0.6592], ["Au", "4c", 0.2444, 0, 0.8307], ["Au", "4c", 0.2524, 0, 0.3294], ["Au", "4d", 0, 0.2476, 0.2499], ["Au", "4e", 0.5, 0.2485, 0.9104], ["Au", "8f", 0.2434, 0.246, 0.078], ["In", "2a", 0, 0, 0.4991]], "relaxed_in": "r²SCAN", "starting_structure": "a calculated one from the Alexandria database"}, "values": {"sites": {"Cu": {"Vzz_1e21_V_per_m2": 1.92, "asymmetry": 0.21, "isotope": "63Cu", "quadrupole_coupling_size_MHz": 10.2, "highest_NQR_line_MHz": 5.13}, "Au1": {"Vzz_1e21_V_per_m2": 2.22, "asymmetry": 0.62, "Vzz_axis": "along a", "isotope": "197Au", "quadrupole_coupling_size_MHz": 29.4, "highest_NQR_line_MHz": 15.6}, "Au2": {"Vzz_1e21_V_per_m2": 3.61, "asymmetry": 0.09, "Vzz_axis": "along a", "isotope": "197Au", "quadrupole_coupling_size_MHz": 47.7, "highest_NQR_line_MHz": 23.9}, "Au3": {"Vzz_1e21_V_per_m2": 2.99, "asymmetry": 0.07, "Vzz_axis": "along its bonds to Au and Cu", "isotope": "197Au", "quadrupole_coupling_size_MHz": 39.6, "highest_NQR_line_MHz": 19.8}, "Au4": {"Vzz_1e21_V_per_m2": 4.27, "asymmetry": 0.31, "Vzz_axis": "along its bonds to Au and In", "isotope": "197Au", "quadrupole_coupling_size_MHz": 56.4, "highest_NQR_line_MHz": 28.7}, "Au5": {"Vzz_1e21_V_per_m2": 8.38, "asymmetry": 0.51, "Vzz_axis": "towards a neighbouring In", "isotope": "197Au", "quadrupole_coupling_size_MHz": 111, "highest_NQR_line_MHz": 57.8}, "Au6": {"Vzz_1e21_V_per_m2": -1.3, "asymmetry": 0.66, "Vzz_axis": "at 13° to its shortest bond (to Au)", "isotope": "197Au", "quadrupole_coupling_size_MHz": 17.2, "highest_NQR_line_MHz": 9.21}, "Au7": {"Vzz_1e21_V_per_m2": 5.2, "asymmetry": 0.59, "Vzz_axis": "at 44° to its shortest bond (to Cu)", "isotope": "197Au", "quadrupole_coupling_size_MHz": 68.8, "highest_NQR_line_MHz": 36.3}, "In": {"Vzz_1e21_V_per_m2": null}}}, "ground_state": {"method": "r²SCAN", "program": "dft", "energy_above_hull_meV_per_atom": 17, "magnetic_order": "none"}, "notes_on_the_results": {"notes": ["In 10²¹ V/m², Vzz comes out as +0.82 (asymmetry 0.78) at In. That isn't given as a value, since it changes much with the k-points.", "At Au1, a coarser mesh of k-points changes the gradient by 23%.", "At Au2, a coarser mesh of k-points changes the gradient by 14%.", "At Au3, a coarser mesh of k-points changes the gradient by 17%.", "At Au4, a coarser mesh of k-points changes the gradient by 8%.", "At Au5, a coarser mesh of k-points changes the gradient by 9%.", "At Au6, a coarser mesh of k-points changes the gradient by 23%.", "At Au7, a coarser mesh of k-points changes the gradient by 9%.", "By Löwdin's projections in the DFT code, Au4's d orbitals hold 9.76 electrons, and dxy + dx²−y² − (dxz + dyz)/2 − dz² is +0.02, with z along the axis of Vzz; Au5's d orbitals hold 9.74 electrons, and dxy + dx²−y² − (dxz + dyz)/2 − dz² is +0.04, with z along the axis of Vzz; Au7's d orbitals hold 9.76 electrons, and dxy + dx²−y² − (dxz + dyz)/2 − dz² is +0.02, with z along the axis of Vzz. These counts move charge from anions to cations, so they compare only between sites with like neighbours, and to about 0.03 electron. A positive imbalance makes Vzz more positive, but uneven p orbitals, which aren't counted, often outweigh it.", "The gradient at Au1, Au2, Au3, Au4, Au5, Au6 and Au7 is less sure than the known error says. Those of linear gold(I) were 11 to 38% too small, and those of square-planar gold(III) up to 1.9 mm/s off, most of all where the measured one is near zero.", "At Cu, a coarser mesh of k-points may change the gradient by up to a quarter, or by 0.04 × 10²¹ V/m² where it is small."]}, "run_times": {"this_property": ["r²SCAN single point with electric field gradients (16 atoms, 847 k-points): 44 s on 16 vCPUs (Intel Xeon).", "r²SCAN single point with electric field gradients on a coarser k-mesh as a check (16 atoms, 336 k-points): 2.6 min on 4 vCPUs (Intel Xeon).", "r²SCAN single point (16 atoms, 768 k-points): 2.0 min on 16 vCPUs (Intel Xeon).", "Together these used 54 vCPU-minutes."]}}